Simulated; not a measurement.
{"formula": "CuAl", "space_group": "P2_1/m", "property": "phonon-limited electrical resistivity", "method": {"name": "Harmonic phonons and their coupling to the electrons by linear response in r²SCAN, without spin–orbit coupling, and then the Boltzmann equation, whose result our own script scales to the converged plasma energy", "program": "dft", "known_error": "In our tests it gave 0.35 to 1.6 times the measured resistivities of 37 compounds, and typically 0.85 times."}, "notes": ["The mesh of phonons stands for a supercell 12 Å wide. The electrons' smearing of 0.4 eV, with which the phonons were calculated, can hide a weak charge-density wave. For the sums over the Fermi surface, the phonons and their coupling were interpolated onto a much denser mesh.", "The resistivity that is given without an axis is the inverse of the conductivity's mean over directions, the mean free path is a mean too, and the plasma energy a root mean square.", "In our tests on 20 superconductors, λ in r²SCAN was typically 1.5 times the value inferred from experiment."], "caution": "The crystal's structure or ground state is in some doubt; see the notes after the results.", "values": {"resistivity_300K_microohm_cm": 6.8, "principal_resistivity_300K_microohm_cm": [5.7, 6.9, 8.2], "directions_of_principal_resistivity": ["at 7° to c", "along b", "at 13° to a"], "resistivity_rise_300K_percent_per_K": 0.38, "resistivity_77K_microohm_cm": 0.9, "resistivity_of_8nm_wire_along_best_of_three_axes_300K_microohm_cm": 19, "current_weighted_mean_free_path_300K_nm": 21, "drude_lifetime_300K_fs": 19, "electronic_thermal_conductivity_by_wiedemann_franz_300K_W_per_m_K": 110, "plasma_energy_eV": 6.2, "principal_plasma_energy_eV": [5.6, 6.4, 6.4], "directions_of_principal_plasma_energy": ["at 11° to a", "along b", "at 4° to c"], "root_mean_square_fermi_speed_1e6_m_per_s": 0.97, "states_of_both_spins_at_fermi_level_per_eV_per_atom": 0.21, "electron_phonon_coupling_lambda": 0.23, "transport_electron_phonon_coupling": 0.23, "phonon_energy_below_which_half_of_the_transport_coupling_lies_meV": 19, "phonon_energy_below_which_half_of_the_resistivity_at_77K_lies_meV": 13}, "measured": ["Measured on CuAl (C2/m): resistivity 8.7 μΩ cm (295 K).", "Measured on CuAl (body-centered orthorhombic): resistivity 11.4 μΩ cm."], "structure": {"cell": {"a": 6.059, "b": 2.87, "c": 6.268, "beta": 96.06}, "sites": [["Cu", "2e", 0.1726, 0.25, 0.0291], ["Cu", "2e", 0.3191, 0.25, 0.4486], ["Al", "2e", 0.5101, 0.25, 0.8168], ["Al", "2e", 0.9071, 0.25, 0.3148]], "relaxed_in": "r²SCAN", "starting_structure": "a calculated one from the Alexandria database"}, "ground_state": {"method": "r²SCAN", "program": "dft", "energy_above_hull_meV_per_atom": 73, "magnetic_order": "none"}, "notes_on_the_results": {"notes": ["In μΩ cm, the resistivity is 1207 times the transport coupling, λ_tr, over the square of the plasma energy in eV, times 0.93 for how fully 300 K excites the phonons, and times 0.98 for the rest: the current favours the states that scatter least, and the bands change within kT of the Fermi level. The rise with temperature and the value at 77 K are by Ziman's formula, which at 77 K lay 10 to 80% above the full Boltzmann equation in our tests.", "The wire is a square one along b, the best of three directions at right angles, whose walls scatter every electron diffusely. Wires in other directions may differ: in our two tests on cubic metals, they gave up to 7% more in NiAl, and about twice as much in ReO₃.", "The mean free path isn't scaled to the converged plasma energy, and its convergence with the mesh for the Fermi surface wasn't checked. With an eighth of the points on the mesh for the Fermi surface, the resistivity comes out 1% lower, and the wire's differs by under 1%. The full mesh's density of states is within 3% of the converged one. The phonons' own mesh wasn't refined. At q = (0, 0, 0.5), q = (0, 0.5, 0), q = (0.5, 0, 0) and q = (0.5, 0.5, −0.5) in the reciprocal axes of the cell that is given, where a distortion would double the primitive cell, the phonons are merely interpolated, so an instability there could be missed.", "The remaining notes are on the crystal's structure and ground state.", "The crystal lies 73 meV per atom above another structure of this formula, a measured one (COD 9017528) in space group C2/m."]}, "run_times": {"this_property": ["r²SCAN single point (8 atoms, 90 k-points): 10 s on 4 vCPUs (Intel Xeon).", "r²SCAN single point (8 atoms, 792 k-points): 6 s on 16 vCPUs (AMD EPYC).", "r²SCAN relaxation (8 atoms, 350 k-points, 5 steps): 6 s on 16 vCPUs (AMD EPYC).", "r²SCAN DFPT electron–phonon coupling with its ground state, Boltzmann resistivity and Eliashberg equations (8 atoms, 324 k-points, 12-point q-mesh, 6,144-point fine k- and q-mesh): 65 min on 60 vCPUs (Intel Xeon).", "Together these used 65 vCPU-hours."]}}